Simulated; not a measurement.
{"material": "amorphous Ti₀.₈Al₀.₂O₁.₉ on 4H-SiC", "family": "amorphous insulators on GaN and silicon carbide", "design": {"channel": "4H-SiC", "host": "Ti", "guest": "Al", "share": 0.2, "nitrogen": 0}, "what": "one cell of amorphous Ti₀.₈Al₀.₂O₁.₉", "formula": "Al8Ti32O76", "method": "Quenched from the melt with the learned potential PET-MAD, which also gave the vibrations, and relaxed with its cell in r²SCAN (our DFT code). The gap with vibrations is from one snapshot, so its difference from the gap at rest is noisy. A gap is at Γ. It passes over one filled level for every 20 anions, and up to as many empty ones that are spread over fewer than ten atoms. The number of empty levels that are passed over is 1 in r²SCAN, 1 in HSE06, and in dielectric-dependent PBE0 1 at rest and 2 in the snapshot. So those four gaps may not all end on the same level. With 1 empty level passed over in each, and the same filled ones, the gaps would be 3.49, 4.73, 5.33 and 4.98 eV. Our DFT code is version 0.2.0, and VASP is version 6.6.1, in our patched build r10. PET-MAD gives forces in two ways, as the gradient of its energy and by a quicker direct prediction, which needn't agree with it. This cell was quenched with the gradient, and the glasses in the method's own check against measurements with the direct forces. The optical permittivity is from r²SCAN in VASP.", "check_against_measurements": {"summary": "Barriers for holes were compared with 18 photoemission values from three groups, mostly of simple oxides on GaN. A change of insulator within one group's values was 0.63 eV off, against 1.03 eV for predicting no change, but among the metal oxides alone it was hardly better than predicting no change. Barriers for electrons failed the same check (1.6 eV off, no better than no change), and oxynitrides, the interface's own dipole and the other properties are unchecked.", "properties": {"barrier for holes": {"bar": "missed, with an error in a change of 0.63 eV, where 0.5 was allowed and predicting no change gives 1.03", "least_change_taken_as_resolved": "0.65 eV"}}, "failed": {"barrier for electrons": "an error in a change of 1.63 eV, against a bar of 0.50 and 1.60 for predicting no change"}}, "known_limit": "Against 12 measured cases on GaN and SiC, ten of this method's conduction edges were within about 0.8 eV, as often high as low. MgO's was about 3 eV too low, and that of an oxide of Al and Ti 1.5 eV too high. So a change in the barrier for electrons between insulators was no better than predicting none.", "caveats": ["By our own rule, a cell is partly crystallised if its cations' strongest Bragg peak is over half a perfect crystal's. Glassy ones have 0.15 to 0.4 of it, and some lie between.", "The hybrid's gaps of these glasses can miss those of real films by about 2 eV either way. Silica's is 9.9 eV against a measured 8.9 (Afanas'ev and Stesmans, 2000), and MgO's barriers on GaN are 2.3 eV for holes and 0.1 for electrons, against a measured 1.2 and 2.8 (Supardan and colleagues, 2019)."], "quench_ps": 14.4, "partly_crystallised": false, "density_g_cm3": 3.251, "optical_permittivity_zz": 4.279, "gap_ev": {"r2scan": 3.494, "hse06": 4.726, "dielectric_dependent_pbe0": 5.334, "dielectric_dependent_pbe0_with_vibrations": 5.065}, "cations": {"Al": {"anions_around": 4.5, "median_bond_angstrom": 1.777}, "Ti": {"anions_around": 5.156, "median_bond_angstrom": 1.915}}, "largest_force_left_ev_angstrom": 0.048, "structure_from_learned_potential": {"lattice_angstrom": [[11.544, 0.0, 0.0], [0.0, 11.544, 0.0], [0.0, 0.0, 11.544]], "sites_fractional": [["Al", 0.0987, 0.4272, 0.9202], ["O", 0.0365, 0.2463, 0.2553], ["O", 0.9635, 0.3794, 0.8266], ["O", 0.9768, 0.681, 0.6663], ["O", 0.5532, 0.3269, 0.7121], ["O", 0.548, 0.0948, 0.6478], ["Ti", 0.96, 0.3677, 0.195], ["Al", 0.8921, 0.6435, 0.2995], ["O", 0.9946, 0.1554, 0.7257], ["Ti", 0.0235, 0.8727, 0.3625], ["O", 0.8392, 0.0, 0.5748], ["O", 0.1468, 0.4659, 0.4345], ["Ti", 0.3591, 0.4237, 0.0583], ["Ti", 0.8892, 0.8846, 0.0731], ["O", 0.6443, 0.853, 0.4463], ["O", 0.3403, 0.058, 0.5488], ["O", 0.8264, 0.5089, 0.9221], ["Ti", 0.1119, 0.1236, 0.3293], ["O", 0.9148, 0.269, 0.5292], ["O", 0.7456, 0.7039, 0.5865], ["Ti", 0.3482, 0.6284, 0.2465], ["Al", 0.7, 0.039, 0.6478], ["O", 0.2499, 0.9623, 0.0959], ["O", 0.8321, 0.3532, 0.3335], ["Al", 0.4839, 0.3733, 0.3189], ["Ti", 0.0895, 0.8065, 0.6707], ["O", 0.4026, 0.324, 0.2018], ["O", 0.9666, 0.03, 0.3663], ["O", 0.2261, 0.8479, 0.5869], ["O", 0.7181, 0.1727, 0.5561], ["O", 0.2487, 0.1371, 0.2633], ["O", 0.4982, 0.7231, 0.7125], ["O", 0.9792, 0.5169, 0.2457], ["O", 0.3308, 0.594, 0.601], ["Ti", 0.0085, 0.0556, 0.8453], ["Ti", 0.6622, 0.7509, 0.7208], ["O", 0.4539, 0.076, 0.1488], ["O", 0.7508, 0.6278, 0.2483], ["O", 0.7016, 0.2774, 0.9197], ["Ti", 0.1274, 0.5684, 0.3177], ["Ti", 0.9871, 0.3055, 0.6764], ["O", 0.901, 0.4586, 0.6441], ["Ti", 0.5448, 0.2866, 0.8594], ["O", 0.6471, 0.5908, 0.0462], ["O", 0.2762, 0.1572, 0.7224], ["O", 0.0262, 0.8828, 0.1664], ["Ti", 0.8539, 0.3516, 0.9572], ["Al", 0.1646, 0.8362, 0.1148], ["O", 0.468, 0.8654, 0.0351], ["O", 0.0641, 0.5658, 0.8529], ["Al", 0.7196, 0.3225, 0.234], ["Ti", 0.4725, 0.8024, 0.8911], ["Ti", 0.8568, 0.1096, 0.4753], ["Ti", 0.3008, 0.9323, 0.4683], ["O", 0.436, 0.5412, 0.1337], ["Ti", 0.8412, 0.4147, 0.4885], ["O", 0.4174, 0.8141, 0.5101], ["O", 0.3328, 0.3417, 0.534], ["Ti", 0.2089, 0.6537, 0.9025], ["Ti", 0.8847, 0.7134, 0.5326], ["Ti", 0.7693, 0.1151, 0.9215], ["O", 0.7454, 0.0596, 0.3703], ["Ti", 0.4145, 0.0601, 0.7157], ["O", 0.224, 0.529, 0.2019], ["O", 0.2348, 0.4979, 0.9749], ["O", 0.6121, 0.428, 0.2508], ["O", 0.1305, 0.3322, 0.6352], ["O", 0.6477, 0.0472, 0.9999], ["O", 0.7842, 0.9521, 0.1688], ["O", 0.7948, 0.6655, 0.797], ["O", 0.0127, 0.3873, 0.0431], ["O", 0.815, 0.3499, 0.1176], ["O", 0.4096, 0.4946, 0.371], ["O", 0.1425, 0.0846, 0.9144], ["O", 0.0395, 0.7104, 0.3092], ["O", 0.3891, 0.9231, 0.3272], ["Ti", 0.3529, 0.7382, 0.648], ["O", 0.29, 0.7654, 0.1803], ["O", 0.258, 0.6472, 0.382], ["Ti", 0.3832, 0.9215, 0.1548], ["Ti", 0.2381, 0.2276, 0.5806], ["O", 0.1376, 0.752, 0.9931], ["O", 0.8571, 0.7983, 0.3659], ["O", 0.2092, 0.7226, 0.7513], ["O", 0.5908, 0.9132, 0.2483], ["O", 0.1661, 0.9414, 0.3704], ["O", 0.012, 0.8324, 0.519], ["O", 0.1793, 0.3163, 0.8548], ["O", 0.5076, 0.6921, 0.2819], ["O", 0.9081, 0.1956, 0.9421], ["O", 0.842, 0.746, 0.0319], ["O", 0.6965, 0.4028, 0.5291], ["O", 0.6684, 0.8973, 0.6985], ["O", 0.3647, 0.6922, 0.9114], ["Ti", 0.2557, 0.1939, 0.889], ["Ti", 0.6142, 0.5851, 0.1913], ["O", 0.0438, 0.9186, 0.7636], ["O", 0.4398, 0.1628, 0.8554], ["O", 0.7545, 0.0986, 0.7762], ["O", 0.4656, 0.3909, 0.9478], ["Ti", 0.2973, 0.4925, 0.4839], ["O", 0.6593, 0.1902, 0.1976], ["Ti", 0.7381, 0.9127, 0.3298], ["Ti", 0.5126, 0.8242, 0.3737], ["Ti", 0.5999, 0.2735, 0.5619], ["Al", 0.7469, 0.6551, 0.9482], ["O", 0.5303, 0.2751, 0.4241], ["O", 0.4081, 0.9189, 0.7847], ["O", 0.1386, 0.167, 0.4736], ["O", 0.8884, 0.5778, 0.4447], ["Al", 0.3483, 0.1875, 0.1642], ["O", 0.2961, 0.2515, 0.036], ["O", 0.8903, 0.9814, 0.9443], ["Ti", 0.9168, 0.5522, 0.779], ["Ti", 0.6195, 0.051, 0.1508], ["O", 0.6267, 0.7542, 0.8891]]}, "structure_after_r2scan": {"lattice_angstrom": [[11.603, 0.2, -0.067], [0.2, 11.131, 0.005], [-0.067, 0.005, 11.723]], "sites_fractional": [["Al", 0.0938, 0.4304, 0.9223], ["O", 0.0351, 0.2387, 0.2493], ["O", 0.9646, 0.3813, 0.8269], ["O", 0.9736, 0.6824, 0.6635], ["O", 0.5517, 0.3423, 0.7128], ["O", 0.5508, 0.1074, 0.6486], ["Ti", 0.9567, 0.3635, 0.1904], ["Al", 0.8907, 0.6434, 0.3029], ["O", 0.9964, 0.155, 0.7233], ["Ti", 0.0271, 0.8709, 0.3642], ["O", 0.8315, 0.9848, 0.5651], ["O", 0.1547, 0.4505, 0.4252], ["Ti", 0.357, 0.4266, 0.0618], ["Ti", 0.8906, 0.8841, 0.0786], ["O", 0.6454, 0.8712, 0.4497], ["O", 0.3458, 0.059, 0.5532], ["O", 0.8182, 0.5088, 0.9156], ["Ti", 0.1178, 0.1213, 0.3336], ["O", 0.9174, 0.2699, 0.5289], ["O", 0.7425, 0.7008, 0.5894], ["Ti", 0.3491, 0.6268, 0.2515], ["Al", 0.7006, 0.0372, 0.6452], ["O", 0.2513, 0.9727, 0.1001], ["O", 0.8305, 0.3495, 0.3315], ["Al", 0.4899, 0.3665, 0.3157], ["Ti", 0.09, 0.8035, 0.6677], ["O", 0.4065, 0.3219, 0.1997], ["O", 0.9681, 0.0324, 0.3726], ["O", 0.2277, 0.8497, 0.5871], ["O", 0.724, 0.1782, 0.5666], ["O", 0.253, 0.1446, 0.2718], ["O", 0.4959, 0.7145, 0.7146], ["O", 0.9787, 0.5131, 0.2475], ["O", 0.3316, 0.5877, 0.597], ["Ti", 0.0071, 0.057, 0.8463], ["Ti", 0.6581, 0.7469, 0.7217], ["O", 0.4526, 0.0727, 0.146], ["O", 0.7494, 0.6284, 0.2535], ["O", 0.7002, 0.2746, 0.9143], ["Ti", 0.1301, 0.5599, 0.3132], ["Ti", 0.9881, 0.3101, 0.6749], ["O", 0.8929, 0.4614, 0.6452], ["Ti", 0.5431, 0.2959, 0.8567], ["O", 0.6493, 0.5944, 0.0507], ["O", 0.2756, 0.1535, 0.7257], ["O", 0.0279, 0.8876, 0.1695], ["Ti", 0.8527, 0.3496, 0.9551], ["Al", 0.1646, 0.8459, 0.1135], ["O", 0.4689, 0.8579, 0.0414], ["O", 0.0579, 0.5747, 0.8559], ["Al", 0.7226, 0.3134, 0.2309], ["Ti", 0.4691, 0.8002, 0.8954], ["Ti", 0.8572, 0.1098, 0.4787], ["Ti", 0.3038, 0.9319, 0.4713], ["O", 0.4367, 0.545, 0.1359], ["Ti", 0.8355, 0.4159, 0.4846], ["O", 0.4205, 0.81, 0.5099], ["O", 0.3402, 0.3336, 0.5378], ["Ti", 0.2069, 0.6578, 0.9027], ["Ti", 0.879, 0.7206, 0.5335], ["Ti", 0.7678, 0.1061, 0.9166], ["O", 0.7484, 0.0803, 0.368], ["Ti", 0.4194, 0.0639, 0.7166], ["O", 0.2299, 0.5215, 0.2008], ["O", 0.2281, 0.5018, 0.9783], ["O", 0.6137, 0.4238, 0.2497], ["O", 0.1309, 0.3381, 0.6357], ["O", 0.6468, 0.0351, 0.9875], ["O", 0.7825, 0.9564, 0.1704], ["O", 0.7985, 0.6802, 0.8018], ["O", 0.0076, 0.3872, 0.0404], ["O", 0.8137, 0.3429, 0.1143], ["O", 0.412, 0.4903, 0.3704], ["O", 0.1427, 0.083, 0.9119], ["O", 0.0366, 0.7071, 0.309], ["O", 0.3917, 0.9274, 0.3301], ["Ti", 0.353, 0.7338, 0.6478], ["O", 0.2859, 0.7674, 0.1829], ["O", 0.2526, 0.6455, 0.3807], ["Ti", 0.3829, 0.9172, 0.1583], ["Ti", 0.2387, 0.2259, 0.5835], ["O", 0.1393, 0.7676, 0.9886], ["O", 0.8561, 0.8027, 0.3676], ["O", 0.2108, 0.7172, 0.7484], ["O", 0.595, 0.9132, 0.2498], ["O", 0.1694, 0.9398, 0.3694], ["O", 0.0176, 0.8285, 0.5161], ["O", 0.1811, 0.3208, 0.8536], ["O", 0.5051, 0.6938, 0.2852], ["O", 0.9082, 0.1901, 0.934], ["O", 0.8424, 0.7422, 0.038], ["O", 0.6923, 0.4087, 0.5249], ["O", 0.654, 0.8974, 0.6959], ["O", 0.3629, 0.6889, 0.9121], ["Ti", 0.2568, 0.1925, 0.8901], ["Ti", 0.6155, 0.5867, 0.1927], ["O", 0.0399, 0.9152, 0.7611], ["O", 0.4419, 0.1691, 0.8529], ["O", 0.7665, 0.0823, 0.7736], ["O", 0.4611, 0.3977, 0.9493], ["Ti", 0.3002, 0.4859, 0.4798], ["O", 0.6566, 0.1849, 0.1831], ["Ti", 0.7384, 0.9253, 0.3329], ["Ti", 0.5174, 0.8288, 0.3772], ["Ti", 0.597, 0.277, 0.5651], ["Al", 0.7459, 0.6579, 0.9506], ["O", 0.5366, 0.2688, 0.4243], ["O", 0.4088, 0.9213, 0.7902], ["O", 0.1404, 0.1654, 0.4767], ["O", 0.8883, 0.5798, 0.4467], ["Al", 0.3443, 0.1862, 0.1647], ["O", 0.2928, 0.2528, 0.0371], ["O", 0.8951, 0.9753, 0.9489], ["Ti", 0.9145, 0.5575, 0.7778], ["Ti", 0.6171, 0.0427, 0.1372], ["O", 0.6225, 0.751, 0.8891]]}, "run_times": ["r²SCAN and HSE06 on the channel's crystal in our DFT code (8 atoms): 8 s on 16 vCPUs (Intel Xeon).", "melt and quench of the insulator on the channel with PET-MAD, 10 runs (267 atoms): 1,527 to 2,551 s each on 16 vCPUs (AMD EPYC).", "r²SCAN relaxation of the stack in our DFT code, 10 runs (363 atoms): 159 to 641 s each on 16 vCPUs (AMD EPYC, Intel Xeon).", "melt, quench and vibrations of the glass with PET-MAD, on its energy's gradient, 6 runs (116 atoms): 3,878 to 4,154 s each on 4 vCPUs (AMD EPYC).", "r²SCAN relaxation of the glass in our DFT code, 6 runs (116 atoms): 166 to 371 s each on 16 vCPUs (AMD EPYC).", "levels of the glass in our DFT code, once with HSE06 and twice with dielectric-dependent PBE0, 6 runs (116 atoms): 384 to 989 s each on 16 vCPUs (AMD EPYC, Intel Xeon)."]}